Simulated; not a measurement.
{"formula": "Lu4Zn5Ge6", "space_group": "Cmc2_1", "property": "relaxed structure and formation energy", "method": {"name": "r²SCAN", "program": "dft", "known_error": "On alloys and other crystals with few anions or none in our tests, it missed measured formation enthalpies by 0.05 eV per atom and volumes by 1.5% on average. Its competing phases and elements may have used any of our builds. Put on one zero, their energies agreed within 0.13 meV per atom in nine of ten, but about one magnetic run in fifty ended in another state."}, "notes": ["A learned potential took the relaxation's first steps, and DFT finished it. No distortion of lower symmetry was looked for, except any that an order of spins or orbitals brings, so the crystal may be unstable against one.", "The hull is built from a list of measured and predicted phases of these elements, in the same method. Most of those were relaxed by a learned potential and then loosely by DFT, which in a few left the potential's cell as it was.", "A label such as Lu1 counts that element's sites, in the structure's order.", "The formation energy is relative to hcp Lu (ferromagnetic in r²SCAN, unlike the real metal; the moments lower that metal by about 25 meV per Lu atom), hcp Zn and diamond Ge.", "Our list of phases has no other structure of this formula, so none was compared."], "caution": "Some of these results are doubtful; see the notes after them.", "values": {"formation_energy_eV_per_atom": -0.552, "energy_above_hull_meV_per_atom": 0, "cohesive_energy_eV_per_atom": 3.75, "band_gap_eV": 0.0, "states_at_fermi_level_per_eV_per_atom": 0.07, "unenhanced_sommerfeld_coefficient_mJ_per_K2_per_mol_of_atoms": 0.17, "density_g_per_cm3": 8.54, "volume_Å3_per_atom": 18.97, "magnetic_order": "none", "dimensions_of_bonding": 3, "is_polar": true, "nearest_neighbours_Å": {"Zn–Ge": 2.47, "Ge–Ge": 2.49, "Lu–Ge": 2.83}, "neighbours": {"Lu1": "7 Ge at 2.94 to 3.13 Å, 3 Zn (1 at 3.11 and 2 at 3.22 Å) and 2 Lu at 3.58 and 3.67 Å", "Lu2": "8 Ge (6 at 2.96 to 3.06 and 2 at 3.45 to 3.58 Å), 5 Zn (2 at 2.98, 1 at 2.99 and 2 at 3.05 Å) and 3 Lu (1 at 3.67, 1 at 3.70 and 1 at 3.77 Å)", "Lu3": "6 Ge at 2.87 to 2.97 Å and 7 Zn at 3.27 to 3.45 Å", "Lu4": "6 Ge (1 at 2.83, 3 at 2.85 and 2 at 2.89 Å), 5 Zn (1 at 3.24, 2 at 3.34 and 2 at 3.44 Å) and 1 Lu at 3.58 Å", "Zn1": "4 Ge (1 at 2.50, 1 at 2.52 and 2 at 2.60 Å), 5 Zn (1 at 2.72 and 4 at 3.01 Å) and 2 Lu at 2.99 and 3.11 Å", "Zn2": "4 Ge (1 at 2.50, 1 at 2.51 and 2 at 2.60 Å) and 2 Zn at 2.61 and 2.72 Å", "Zn3 and Zn4": "4 Ge at 2.47 to 2.70 Å, 2 Zn at 3.01 Å and 5 Lu at 3.05 to 3.40 Å", "Zn5": "4 Ge (2 at 2.48 and 2 at 2.54 Å), 1 Zn at 2.61 Å and 4 Lu (2 at 2.98 and 2 at 3.31 Å)", "Ge1": "4 Zn (2 at 2.48 and 2 at 2.60 Å) and 4 Lu (3 at 2.83 to 2.97 and 1 at 3.45 Å)", "Ge2 and Ge3": "4 Zn at 2.47 to 2.52 Å and 3 Lu at 2.85 to 2.91 Å", "Ge4": "1 Ge at 2.49 Å, 1 Zn at 2.55 Å (Ge–Ge–Zn 109°) and 6 Lu (2 at 2.89, 2 at 2.95 and 2 at 3.06 Å)", "Ge5": "5 Zn at 2.54 to 2.70 Å and 4 Lu (2 at 2.96 and 2 at 2.97 Å)", "Ge6": "1 Ge at 2.49 Å, 2 Zn at 2.52 and 2.54 Å and 6 Lu (2 at 2.95, 2 at 3.00 and 2 at 3.13 Å)"}, "lowest_mixture_of_other_formulas": [{"formula": "LuZnGe", "space_group": "P6_3/mmc", "share_of_atoms": 0.78, "formation_energy_eV_per_atom": -0.663, "structure_is_by_analogy": true}, {"formula": "Ge", "share_of_atoms": 0.14}, {"formula": "LuZn11", "space_group": "Pm-3m", "share_of_atoms": 0.08, "formation_energy_eV_per_atom": -0.199, "structure_is_by_analogy": true}], "energy_above_that_mixture_meV_per_atom": -19}, "measured": ["Measured at an unlisted temperature: a = 4.179 Å, b = 18.368 Å and c = 15.050 Å (Kranenberg et al., Zeitschrift für anorganische und allgemeine Chemie 627, 539, 2001; COD 1537036). The relaxed volume is 1.5% smaller. In the measured cell, the relaxed fractional coordinates put every atom within 0.04 Å of its measured place.", "Measured: volume 19.25 Å³/atom (diffraction)."], "structure": {"cell": {"a": 4.153, "b": 18.239, "c": 15.023}, "sites": [["Lu", "4a", 0, 0.0157, 0], ["Lu", "4a", 0, 0.032, 0.263], ["Lu", "4a", 0, 0.1678, 0.8034], ["Lu", "4a", 0, 0.1751, 0.4438], ["Zn", "4a", 0, 0.151, 0.1262], ["Zn", "4a", 0, 0.3002, 0.1241], ["Zn", "4a", 0, 0.3453, 0.7714], ["Zn", "4a", 0, 0.35, 0.4812], ["Zn", "4a", 0, 0.4344, 0.1847], ["Ge", "4a", 0, 0.1139, 0.6168], ["Ge", "4a", 0, 0.2238, 0.985], ["Ge", "4a", 0, 0.2283, 0.2655], ["Ge", "4a", 0, 0.4307, 0.9057], ["Ge", "4a", 0, 0.4344, 0.6282], ["Ge", "4a", 0, 0.4395, 0.3538]], "relaxed_in": "r²SCAN", "before_relaxation": {"source": "a measured one from the Crystallography Open Database", "space_group": "Cmc2_1", "cell": {"a": 4.179, "b": 18.368, "c": 15.05}, "sites": [["Lu", "4a", 0, 0.0164, 0], ["Lu", "4a", 0, 0.0321, 0.2638], ["Lu", "4a", 0, 0.1665, 0.8034], ["Lu", "4a", 0, 0.1745, 0.4437], ["Zn", "4a", 0, 0.1521, 0.1263], ["Zn", "4a", 0, 0.3006, 0.1234], ["Zn", "4a", 0, 0.3443, 0.7714], ["Zn", "4a", 0, 0.349, 0.481], ["Zn", "4a", 0, 0.4351, 0.1842], ["Ge", "4a", 0, 0.1125, 0.6172], ["Ge", "4a", 0, 0.2246, 0.9837], ["Ge", "4a", 0, 0.23, 0.2672], ["Ge", "4a", 0, 0.4313, 0.9075], ["Ge", "4a", 0, 0.4339, 0.6285], ["Ge", "4a", 0, 0.4402, 0.3542]]}}, "notes_on_the_results": {"notes": ["The states at the Fermi level are averaged over about 0.1 eV. Its bands overlap so little that this average may be what gives it most of them, so they and the Sommerfeld coefficient are only rough.", "The relaxed crystal is itself among the listed phases, one from the Materials Project, and the Materials Project or the COD lists a sample in its space group.", "No lower state came from starting with parallel spins.", "It has no gap, as the valence and conduction bands overlap, by at least 0.13 eV.", "Its bands, in r²SCAN, touch or overlap only slightly, and that functional can close a real gap."]}, "run_times": {"relaxation_and_ground_state": ["The learned potential PET-MAD, first guess at the structure, which DFT may not use (30 atoms): 11 s on 4 vCPUs (Intel Xeon).", "r²SCAN single point (30 atoms, 20 k-points, spin-polarised): 1.7 min on 4 vCPUs (Intel Xeon).", "r²SCAN single point, 4 runs (30 atoms): from 32 s (80 k-points, light settings) to 82 s (80 k-points, spin-polarised, light settings) on 16 vCPUs (Intel Xeon), summing to 4.3 min.", "r²SCAN relaxation, 2 runs (30 atoms): 34 s (40 k-points, 6 steps) and 34 s (80 k-points, 4 steps) on 16 vCPUs (AMD EPYC).", "r²SCAN single point with band energies, 3 runs (30 atoms, 96 k-points): from 48 s (bands at 49 k-points) to 2.4 min (bands at 98 k-points) on 16 vCPUs, summing to 5.0 min.", "Together these used 2.9 vCPU-hours."]}}